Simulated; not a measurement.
{"formula": "LiBa4CuO4(CO3)2", "space_group": "I-42m", "property": "piezoelectric response", "method": {"name": "r²SCAN, from the Berry phases and stresses of strained cells, the Born charges and the vibrations at Γ, at 0 K", "program": "dft", "known_error": "In our tests of r²SCAN on three crystals like wurtzite, d₃₃ was 2 to 20% from the measured one, and a soft crystal's coefficients, or those whose electrons' and atoms' parts largely cancel, can be much further off."}, "notes": ["The coefficients are the independent ones of one domain, in Voigt's notation, with x along a and y in the plane of a and b. e is for a held strain, and d for a free crystal. Both change sign in the inverted crystal.", "The remaining notes are on the crystal's structure and ground state.", "In our tests on oxides and fluorides of Cu or Ag that is beyond divalent, the gap in r²SCAN was typically 45 to 65% narrower than HSE06's, which may itself be too wide."], "caution": "Some of these results are doubtful; see the notes after them.", "structure": {"cell": {"a": 5.761, "c": 15.256}, "sites": [["Li", "2a", 0, 0, 0], ["Ba", "8h", 0, 0.5, 0.1178], ["Cu", "2b", 0, 0, 0.5], ["C", "4e", 0, 0, 0.2262], ["O", "4e", 0, 0, 0.1409], ["O", "8i", 0.1381, 0.1381, 0.2666], ["O", "8i", 0.2269, 0.2269, 0.5015]], "relaxed_in": "r²SCAN", "starting_structure": "a calculated one from the Materials Project"}, "values": {"largest_longitudinal_e_C_per_m2": 0.37, "largest_longitudinal_d_pC_per_N": 6.1, "largest_shear_d_pC_per_N": 14.2, "size_of_hydrostatic_d_pC_per_N": 0.0, "largest_longitudinal_g_mV_m_per_N": 37.8, "largest_thickness_coupling_k2_percent": 0.7, "largest_shear_thickness_coupling_k2_percent": 3.1, "largest_clamped_film_e31f_C_per_m2": 0.52, "largest_harvesting_figure_GPa": 1.6, "e_C_per_m2": {"e14": 0.42, "e36": 0.13}, "d_pC_per_N": {"d14": 14.2, "d36": 3.5}, "elastic_constants_GPa": {"C11": 148, "C12": 37.4, "C13": 49.8, "C33": 123, "C44": 29.4, "C66": 37.5}}, "ground_state": {"method": "r²SCAN", "program": "dft", "energy_above_hull_meV_per_atom": 0, "magnetic_order": "none"}, "notes_on_the_results": {"notes": ["The longitudinal e is largest in size along (x, y, z) = (0.58, 0.58, 0.58), at +0.37 C/m². Of that, −0.15 comes from the electrons with the atoms held, and +0.52 from the atoms' shifts.", "A plate's most nearly longitudinal thickness vibration has a coupling k² of up to 0.7%, with the plate's normal along (x, y, z) = (0.55, 0.55, 0.63). Along it, the static permittivity with the cell held is 17.6, and the stiffness against stretching is 119 GPa. A shear thickness vibration's k² is up to 3.1%, with the normal along the lattice's [110]. Its motion is along (x, y, z) = (0.00, 0.00, 1.00), with an e of 0.42 C/m² in size and a stiffness at zero field of 29.4 GPa. The static permittivity along that normal is 21.0.", "In a film that its substrate holds in the plane, the transverse coefficient e₃₁,f, which is the charge on its faces for a stretch in the plane, is up to 0.52 C/m² in size, with the film's normal along (x, y, z) = (0.38, 0.81, 0.44). With that normal, e₃₁,f is −0.52 C/m² for a stretch along (x, y, z) = (−0.67, −0.09, 0.74), against −0.04 for one across that. Of the −0.52, +0.16 comes from the electrons with the atoms held, and −0.68 from the atoms' shifts. The harvesting figure e₃₁,f²/ε is up to 1.6 GPa, with the normal along (x, y, z) = (0.39, 0.78, 0.49), where the film's relative permittivity is 19.2.", "In size, the largest longitudinal d is 6.1 pC/N, along (x, y, z) = (0.58, 0.58, 0.58). The largest voltage coefficient g of a plate with electrodes on its faces, which is d over the free crystal's permittivity, both along its normal, is 37.8 mV m/N, along (x, y, z) = (0.54, 0.54, 0.64). The largest shear coefficient of any cut is 14.2 pC/N in size, with the field along a, and the shear in the plane normal to the field. The crystal isn't polar, so an equal pressure on all sides gives no polarisation.", "Without the outer atoms of its molecular groups or complex anions, the crystal is within 0.2 Å of having an inversion centre. So the effect rests on the orientation that those have here."]}, "run_times": {"this_property": ["r²SCAN DFPT Γ-point phonons, permittivity and Born charges with their ground state (18 atoms, 75 k-points, further k-points of its own for the field's response): 60 s on 16 vCPUs (AMD EPYC).", "r²SCAN single point with Berry-phase polarisation, 3 runs (18 atoms, 6×6×6 k-mesh): 21 to 31 s each on 4 vCPUs (AMD EPYC), summing to 80 s.", "r²SCAN single point with Berry-phase polarisation, 2 runs (18 atoms, 6×6×6 k-mesh): 14 to 15 s each on 16 vCPUs (AMD EPYC).", "Together these used 29 vCPU-minutes."]}}